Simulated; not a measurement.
{"formula": "SiO2", "space_group": "Imma", "property": "infrared spectrum", "method": {"name": "r²SCAN, from the harmonic vibrations at Γ and the Born charges", "program": "dft", "known_error": "In our tests of r²SCAN on 200 measured infrared and Raman lines of 41 crystals, half of the frequencies were within 1.6% and nine in ten within 7%, soft ones worst, but no intensity was compared with a measurement."}, "notes": ["By symmetry, the optical modes are 21Ag + 12B1g + 15B2g + 21B3g, seen in Raman spectra alone; 23B1u + 21B2u + 16B3u, seen in infrared spectra alone; and 12Au, seen in neither.", "Only a few kinds of bond are examined in naming a mode's motion, so it may also stretch others.", "The lines are at their harmonic, transverse frequencies, and a negative one is imaginary. Stability away from Γ wasn't calculated. Intensities are areas, averaged over directions and for a mole of the formula as it's written. A relative one has the largest as 100, and is null where symmetry forbids the line. Brackets give the direction of the field that is absorbed. Only the main shares of the kinetic energy are given.", "The remaining notes are on the crystal's structure and ground state.", "The gap in r²SCAN is typically 20 to 30% too narrow, by our tests."], "caution": "Some of these results are doubtful; see the notes after them.", "structure": {"cell": {"a": 5.249, "b": 13.999, "c": 25.947}, "sites": [["Si", "4e", 0, 0.25, 0.0257], ["Si", "4e", 0, 0.25, 0.5446], ["Si", "8h", 0, 0.0398, 0.0588], ["Si", "8h", 0, 0.0537, 0.6062], ["Si", "8h", 0, 0.1399, 0.716], ["O", "4a", 0, 0, 0], ["O", "4e", 0, 0.25, 0.6963], ["O", "8g", 0.25, 0.6198, 0.25], ["O", "8h", 0, 0.0678, 0.6677], ["O", "8h", 0, 0.155, 0.0605], ["O", "8h", 0, 0.1573, 0.5803], ["O", "8i", 0.2497, 0.25, 0.9903], ["O", "16j", 0.25, 0.0037, 0.0886]], "relaxed_in": "r²SCAN", "starting_structure": "a calculated one from the Materials Project"}, "values": {"infrared_active_lines": 60, "strongest_line_cm-1": null, "as_calculated_for_the_unstable_structure": {"strongest_line_cm-1": 1122, "its_intensity_km_per_mol": 356, "total_intensity_km_per_mol": 2443, "highest_polar_longitudinal_frequency_cm-1": 1295, "lines": [{"frequency_cm-1": -101, "symmetry": "B3u (∥ a)", "relative_intensity": 0, "raman_active": false, "kinetic_energy": "O 98%"}, {"frequency_cm-1": -87, "symmetry": "B2g", "relative_intensity": null, "raman_active": true, "kinetic_energy": "O 88%"}, {"frequency_cm-1": -85, "symmetry": "B1g", "relative_intensity": null, "raman_active": true, "kinetic_energy": "O 98%"}, {"frequency_cm-1": -53, "symmetry": "B3u (∥ a)", "relative_intensity": 0, "raman_active": false, "kinetic_energy": "O 89%"}, {"frequency_cm-1": -47, "symmetry": "B3g", "relative_intensity": null, "raman_active": true, "kinetic_energy": "O 81%, Si 19%"}, {"frequency_cm-1": -47, "symmetry": "Au", "relative_intensity": null, "raman_active": false, "kinetic_energy": "O 81%, Si 19%"}, {"frequency_cm-1": -46, "symmetry": "B3u (∥ a)", "relative_intensity": 0, "raman_active": false, "kinetic_energy": "O 83%, Si 17%"}, {"frequency_cm-1": -42, "symmetry": "B2g", "relative_intensity": null, "raman_active": true, "kinetic_energy": "O 84%, Si 16%"}, {"frequency_cm-1": -38, "symmetry": "B1g", "relative_intensity": null, "raman_active": true, "kinetic_energy": "O 85%, Si 15%"}, {"frequency_cm-1": -37, "symmetry": "B2u (∥ b)", "relative_intensity": 0, "raman_active": false, "kinetic_energy": "O 73%, Si 27%"}, {"frequency_cm-1": -27, "symmetry": "B1g", "relative_intensity": null, "raman_active": true, "kinetic_energy": "O 79%, Si 21%"}, {"frequency_cm-1": 20, "symmetry": "B3u (∥ a)", "relative_intensity": 0, "raman_active": false, "kinetic_energy": "O 77%, Si 23%"}, {"frequency_cm-1": 53, "symmetry": "B2g", "relative_intensity": null, "raman_active": true, "kinetic_energy": "O 93%"}, {"frequency_cm-1": 66, "symmetry": "Au", "relative_intensity": null, "raman_active": false, "kinetic_energy": "O 94%"}, {"frequency_cm-1": 77, "symmetry": "B2u (∥ b)", "relative_intensity": 0, "raman_active": false, "kinetic_energy": "O 80%, Si 20%"}, {"frequency_cm-1": 90, "symmetry": "Ag", "relative_intensity": null, "raman_active": true, "kinetic_energy": "O 67%, Si 33%"}, {"frequency_cm-1": 116, "symmetry": "B1u (∥ c)", "relative_intensity": 0, "raman_active": false, "kinetic_energy": "O 78%, Si 22%"}, {"frequency_cm-1": 135, "symmetry": "Ag", "relative_intensity": null, "raman_active": true, "kinetic_energy": "O 75%, Si 25%"}, {"frequency_cm-1": 138, "symmetry": "B3g", "relative_intensity": null, "raman_active": true, "kinetic_energy": "O 57%, Si 43%"}, {"frequency_cm-1": 141, "symmetry": "Au", "relative_intensity": null, "raman_active": false, "kinetic_energy": "O 92%"}, {"frequency_cm-1": 145, "symmetry": "B2g", "relative_intensity": null, "raman_active": true, "kinetic_energy": "O 76%, Si 24%"}, {"frequency_cm-1": 153, "symmetry": "B2u (∥ b)", "relative_intensity": 0, "raman_active": false, "kinetic_energy": "O 78%, Si 22%"}, {"frequency_cm-1": 159, "symmetry": "B1g", "relative_intensity": null, "raman_active": true, "kinetic_energy": "O 73%, Si 27%"}, {"frequency_cm-1": 168, "symmetry": "Au", "relative_intensity": null, "raman_active": false, "kinetic_energy": "O 86%"}, {"frequency_cm-1": 169, "symmetry": "B3u (∥ a)", "relative_intensity": 0, "raman_active": false, "kinetic_energy": "O 83%, Si 17%"}, {"frequency_cm-1": 183, "symmetry": "B1u (∥ c)", "relative_intensity": 0, "raman_active": false, "kinetic_energy": "O 68%, Si 32%"}, {"frequency_cm-1": 187, "symmetry": "B2g", "relative_intensity": null, "raman_active": true, "kinetic_energy": "O 75%, Si 25%"}, {"frequency_cm-1": 190, "symmetry": "B2u (∥ b)", "relative_intensity": 0, "raman_active": false, "kinetic_energy": "O 62%, Si 38%"}, {"frequency_cm-1": 196, "symmetry": "B3g", "relative_intensity": null, "raman_active": true, "kinetic_energy": "O 63%, Si 37%"}, {"frequency_cm-1": 203, "symmetry": "B1u (∥ c)", "relative_intensity": 0, "raman_active": false, "kinetic_energy": "O 75%, Si 25%"}, {"frequency_cm-1": 224, "symmetry": "B3g", "relative_intensity": null, "raman_active": true, "kinetic_energy": "O 61%, Si 39%"}, {"frequency_cm-1": 229, "symmetry": "Ag", "relative_intensity": null, "raman_active": true, "kinetic_energy": "O 78%, Si 22%"}, {"frequency_cm-1": 251, "symmetry": "B2g", "relative_intensity": null, "raman_active": true, "kinetic_energy": "O 87%"}, {"frequency_cm-1": 258, "symmetry": "B1g", "relative_intensity": null, "raman_active": true, "kinetic_energy": "O 95%"}, {"frequency_cm-1": 275, "symmetry": "Au", "relative_intensity": null, "raman_active": false, "kinetic_energy": "O 99%"}, {"frequency_cm-1": 278, "symmetry": "Ag", "relative_intensity": null, "raman_active": true, "kinetic_energy": "O 77%, Si 23%"}, {"frequency_cm-1": 279, "symmetry": "B1u (∥ c)", "relative_intensity": 0, "raman_active": false, "kinetic_energy": "O 64%, Si 36%"}, {"frequency_cm-1": 284, "symmetry": "B3u (∥ a)", "relative_intensity": 0, "raman_active": false, "kinetic_energy": "O 94%"}, {"frequency_cm-1": 297, "symmetry": "B3g", "relative_intensity": null, "raman_active": true, "kinetic_energy": "O 65%, Si 35%"}, {"frequency_cm-1": 297, "symmetry": "B2u (∥ b)", "relative_intensity": 0, "raman_active": false, "kinetic_energy": "O 58%, Si 42%"}, {"frequency_cm-1": 298, "symmetry": "B3u (∥ a)", "relative_intensity": 0, "raman_active": false, "kinetic_energy": "O 92%"}, {"frequency_cm-1": 302, "symmetry": "B1u (∥ c)", "relative_intensity": 0, "raman_active": false, "kinetic_energy": "O 77%, Si 23%"}, {"frequency_cm-1": 302, "symmetry": "B1g", "relative_intensity": null, "raman_active": true, "kinetic_energy": "O 81%, Si 19%"}, {"frequency_cm-1": 307, "symmetry": "Au", "relative_intensity": null, "raman_active": false, "kinetic_energy": "O 95%"}, {"frequency_cm-1": 310, "symmetry": "Ag", "relative_intensity": null, "raman_active": true, "kinetic_energy": "O 76%, Si 24%"}, {"frequency_cm-1": 313, "symmetry": "B3g", "relative_intensity": null, "raman_active": true, "kinetic_energy": "O 72%, Si 28%"}, {"frequency_cm-1": 323, "symmetry": "B2u (∥ b)", "relative_intensity": 3, "raman_active": false, "kinetic_energy": "O 94%"}, {"frequency_cm-1": 330, "symmetry": "B1g", "relative_intensity": null, "raman_active": true, "kinetic_energy": "O 84%, Si 16%"}, {"frequency_cm-1": 334, "symmetry": "B2g", "relative_intensity": null, "raman_active": true, "kinetic_energy": "O 92%"}, {"frequency_cm-1": 340, "symmetry": "B3u (∥ a)", "relative_intensity": 0, "raman_active": false, "kinetic_energy": "O 71%, Si 29%"}, {"frequency_cm-1": 350, "symmetry": "B1u (∥ c)", "relative_intensity": 0, "raman_active": false, "kinetic_energy": "O 85%"}, {"frequency_cm-1": 351, "symmetry": "Au", "relative_intensity": null, "raman_active": false, "kinetic_energy": "O 98%"}, {"frequency_cm-1": 364, "symmetry": "B1u (∥ c)", "relative_intensity": 0, "raman_active": false, "kinetic_energy": "O 92%"}, {"frequency_cm-1": 366, "symmetry": "B3g", "relative_intensity": null, "raman_active": true, "kinetic_energy": "O 72%, Si 28%"}, {"frequency_cm-1": 372, "symmetry": "Ag", "relative_intensity": null, "raman_active": true, "kinetic_energy": "O 88%"}, {"frequency_cm-1": 379, "symmetry": "B2u (∥ b)", "relative_intensity": 3, "raman_active": false, "kinetic_energy": "O 71%, Si 29%"}, {"frequency_cm-1": 383, "symmetry": "Au", "relative_intensity": null, "raman_active": false, "kinetic_energy": "O 97%"}, {"frequency_cm-1": 386, "symmetry": "Ag", "relative_intensity": null, "raman_active": true, "kinetic_energy": "O 93%"}, {"frequency_cm-1": 389, "symmetry": "B1g", "relative_intensity": null, "raman_active": true, "kinetic_energy": "O 73%, Si 27%"}, {"frequency_cm-1": 390, "symmetry": "B3g", "relative_intensity": null, "raman_active": true, "kinetic_energy": "O 80%, Si 20%"}, {"frequency_cm-1": 394, "symmetry": "B3u (∥ a)", "relative_intensity": 0, "raman_active": false, "kinetic_energy": "O 83%, Si 17%"}, {"frequency_cm-1": 398, "symmetry": "B1u (∥ c)", "relative_intensity": 1, "raman_active": false, "kinetic_energy": "O 87%"}, {"frequency_cm-1": 407, "symmetry": "B2g", "relative_intensity": null, "raman_active": true, "kinetic_energy": "O 70%, Si 30%"}, {"frequency_cm-1": 409, "symmetry": "B2u (∥ b)", "relative_intensity": 19, "raman_active": false, "kinetic_energy": "O 62%, Si 38%"}, {"frequency_cm-1": 410, "symmetry": "B3g", "relative_intensity": null, "raman_active": true, "kinetic_energy": "O 76%, Si 24%"}, {"frequency_cm-1": 410, "symmetry": "B1u (∥ c)", "relative_intensity": 4, "raman_active": false, "kinetic_energy": "O 73%, Si 27%"}, {"frequency_cm-1": 414, "symmetry": "B2g", "relative_intensity": null, "raman_active": true, "kinetic_energy": "O 66%, Si 34%"}, {"frequency_cm-1": 418, "symmetry": "Au", "relative_intensity": null, "raman_active": false, "kinetic_energy": "O 70%, Si 30%"}, {"frequency_cm-1": 422, "symmetry": "B3u (∥ a)", "relative_intensity": 0, "raman_active": false, "kinetic_energy": "O 68%, Si 32%"}, {"frequency_cm-1": 423, "symmetry": "B1g", "relative_intensity": null, "raman_active": true, "kinetic_energy": "O 73%, Si 27%"}, {"frequency_cm-1": 423, "symmetry": "B2g", "relative_intensity": null, "raman_active": true, "kinetic_energy": "O 100%"}, {"frequency_cm-1": 425, "symmetry": "Ag", "relative_intensity": null, "raman_active": true, "kinetic_energy": "O 66%, Si 34%"}, {"frequency_cm-1": 426, "symmetry": "B1u (∥ c)", "relative_intensity": 29, "raman_active": false, "kinetic_energy": "O 68%, Si 32%"}, {"frequency_cm-1": 428, "symmetry": "B2u (∥ b)", "relative_intensity": 5, "raman_active": false, "kinetic_energy": "O 87%"}, {"frequency_cm-1": 435, "symmetry": "B3g", "relative_intensity": null, "raman_active": true, "kinetic_energy": "O 68%, Si 32%"}, {"frequency_cm-1": 437, "symmetry": "B2u (∥ b)", "relative_intensity": 6, "raman_active": false, "kinetic_energy": "O 74%, Si 26%"}, {"frequency_cm-1": 441, "symmetry": "B3u (∥ a)", "relative_intensity": 56, "raman_active": false, "kinetic_energy": "O 69%, Si 31%"}, {"frequency_cm-1": 452, "symmetry": "Ag", "relative_intensity": null, "raman_active": true, "kinetic_energy": "O 72%, Si 28%"}, {"frequency_cm-1": 501, "symmetry": "Ag", "relative_intensity": null, "raman_active": true, "kinetic_energy": "O 79%, Si 21%"}, {"frequency_cm-1": 509, "symmetry": "B3g", "relative_intensity": null, "raman_active": true, "kinetic_energy": "O 67%, Si 33%"}, {"frequency_cm-1": 524, "symmetry": "B1u (∥ c)", "relative_intensity": 0, "raman_active": false, "kinetic_energy": "O 58%, Si 42%"}, {"frequency_cm-1": 528, "symmetry": "Ag", "relative_intensity": null, "raman_active": true, "kinetic_energy": "Si 73%, O 27%"}, {"frequency_cm-1": 537, "symmetry": "B2u (∥ b)", "relative_intensity": 6, "raman_active": false, "kinetic_energy": "Si 51%, O 49%"}, {"frequency_cm-1": 554, "symmetry": "B1u (∥ c)", "relative_intensity": 8, "raman_active": false, "kinetic_energy": "O 53%, Si 47%"}, {"frequency_cm-1": 583, "symmetry": "B2u (∥ b)", "relative_intensity": 6, "raman_active": false, "kinetic_energy": "O 53%, Si 47%"}, {"frequency_cm-1": 623, "symmetry": "Ag", "relative_intensity": null, "raman_active": true, "kinetic_energy": "Si 69%, O 31%"}, {"frequency_cm-1": 643, "symmetry": "B3g", "relative_intensity": null, "raman_active": true, "kinetic_energy": "Si 76%, O 24%"}, {"frequency_cm-1": 661, "symmetry": "B1u (∥ c)", "relative_intensity": 4, "raman_active": false, "kinetic_energy": "Si 62%, O 38%"}, {"frequency_cm-1": 717, "symmetry": "B1u (∥ c)", "relative_intensity": 0, "raman_active": false, "kinetic_energy": "Si 79%, O 21%"}, {"frequency_cm-1": 730, "symmetry": "B2u (∥ b)", "relative_intensity": 0, "raman_active": false, "kinetic_energy": "Si 82%, O 18%"}, {"frequency_cm-1": 745, "symmetry": "B3g", "relative_intensity": null, "raman_active": true, "kinetic_energy": "Si 86%"}, {"frequency_cm-1": 746, "symmetry": "B1u (∥ c)", "relative_intensity": 0, "raman_active": false, "kinetic_energy": "Si 75%, O 25%"}, {"frequency_cm-1": 750, "symmetry": "Ag", "relative_intensity": null, "raman_active": true, "kinetic_energy": "Si 86%"}, {"frequency_cm-1": 766, "symmetry": "B3u (∥ a)", "relative_intensity": 0, "raman_active": false, "kinetic_energy": "Si 98%"}, {"frequency_cm-1": 771, "symmetry": "Au", "relative_intensity": null, "raman_active": false, "kinetic_energy": "Si 96%"}, {"frequency_cm-1": 771, "symmetry": "B2g", "relative_intensity": null, "raman_active": true, "kinetic_energy": "Si 97%"}, {"frequency_cm-1": 772, "symmetry": "B1g", "relative_intensity": null, "raman_active": true, "kinetic_energy": "Si 96%"}, {"frequency_cm-1": 774, "symmetry": "B2g", "relative_intensity": null, "raman_active": true, "kinetic_energy": "Si 97%"}, {"frequency_cm-1": 776, "symmetry": "Au", "relative_intensity": null, "raman_active": false, "kinetic_energy": "Si 94%"}, {"frequency_cm-1": 781, "symmetry": "B3u (∥ a)", "relative_intensity": 0, "raman_active": false, "kinetic_energy": "Si 95%"}, {"frequency_cm-1": 782, "symmetry": "B2g", "relative_intensity": null, "raman_active": true, "kinetic_energy": "Si 94%"}, {"frequency_cm-1": 783, "symmetry": "Ag", "relative_intensity": null, "raman_active": true, "kinetic_energy": "Si 91%"}, {"frequency_cm-1": 784, "symmetry": "B2u (∥ b)", "relative_intensity": 0, "raman_active": false, "kinetic_energy": "Si 93%"}, {"frequency_cm-1": 787, "symmetry": "B3g", "relative_intensity": null, "raman_active": true, "kinetic_energy": "Si 92%"}, {"frequency_cm-1": 792, "symmetry": "B3g", "relative_intensity": null, "raman_active": true, "kinetic_energy": "Si 88%", "motion": "stretches Si–O"}, {"frequency_cm-1": 793, "symmetry": "Ag", "relative_intensity": null, "raman_active": true, "kinetic_energy": "Si 80%, O 20%"}, {"frequency_cm-1": 797, "symmetry": "B2u (∥ b)", "relative_intensity": 1, "raman_active": false, "kinetic_energy": "Si 90%"}, {"frequency_cm-1": 798, "symmetry": "B1u (∥ c)", "relative_intensity": 2, "raman_active": false, "kinetic_energy": "Si 85%", "motion": "stretches Si–O"}, {"frequency_cm-1": 812, "symmetry": "Ag", "relative_intensity": null, "raman_active": true, "kinetic_energy": "Si 79%, O 21%", "motion": "stretches Si–O"}, {"frequency_cm-1": 1054, "symmetry": "B3g", "relative_intensity": null, "raman_active": true, "kinetic_energy": "O 79%, Si 21%", "motion": "stretches Si–O"}, {"frequency_cm-1": 1079, "symmetry": "B2u (∥ b)", "relative_intensity": 17, "raman_active": false, "kinetic_energy": "O 77%, Si 23%", "motion": "stretches Si–O"}, {"frequency_cm-1": 1086, "symmetry": "B2u (∥ b)", "relative_intensity": 83, "raman_active": false, "kinetic_energy": "O 77%, Si 23%", "motion": "stretches Si–O"}, {"frequency_cm-1": 1090, "symmetry": "B1u (∥ c)", "relative_intensity": 93, "raman_active": false, "kinetic_energy": "O 78%, Si 22%", "motion": "stretches Si–O"}, {"frequency_cm-1": 1095, "symmetry": "B3g", "relative_intensity": null, "raman_active": true, "kinetic_energy": "O 76%, Si 24%", "motion": "stretches Si–O"}, {"frequency_cm-1": 1111, "symmetry": "B1u (∥ c)", "relative_intensity": 55, "raman_active": false, "kinetic_energy": "O 78%, Si 22%", "motion": "stretches Si–O"}, {"frequency_cm-1": 1113, "symmetry": "B1g", "relative_intensity": null, "raman_active": true, "kinetic_energy": "O 77%, Si 23%", "motion": "stretches Si–O"}, {"frequency_cm-1": 1114, "symmetry": "B3u (∥ a)", "relative_intensity": 43, "raman_active": false, "kinetic_energy": "O 77%, Si 23%", "motion": "stretches Si–O"}, {"frequency_cm-1": 1118, "symmetry": "Ag", "relative_intensity": null, "raman_active": true, "kinetic_energy": "O 78%, Si 22%", "motion": "stretches Si–O"}, {"frequency_cm-1": 1122, "symmetry": "B1g", "relative_intensity": null, "raman_active": true, "kinetic_energy": "O 78%, Si 22%", "motion": "stretches Si–O"}, {"frequency_cm-1": 1122, "symmetry": "B2g", "relative_intensity": null, "raman_active": true, "kinetic_energy": "O 78%, Si 22%", "motion": "stretches Si–O"}, {"frequency_cm-1": 1122, "symmetry": "Au", "relative_intensity": null, "raman_active": false, "kinetic_energy": "O 78%, Si 22%", "motion": "stretches Si–O"}, {"frequency_cm-1": 1122, "symmetry": "B3u (∥ a)", "relative_intensity": 100, "raman_active": false, "kinetic_energy": "O 78%, Si 22%", "motion": "stretches Si–O"}, {"frequency_cm-1": 1127, "symmetry": "B2u (∥ b)", "relative_intensity": 49, "raman_active": false, "kinetic_energy": "O 77%, Si 23%", "motion": "stretches Si–O"}, {"frequency_cm-1": 1128, "symmetry": "B3g", "relative_intensity": null, "raman_active": true, "kinetic_energy": "O 77%, Si 23%", "motion": "stretches Si–O"}, {"frequency_cm-1": 1157, "symmetry": "B2g", "relative_intensity": null, "raman_active": true, "kinetic_energy": "O 78%, Si 22%", "motion": "stretches Si–O"}, {"frequency_cm-1": 1157, "symmetry": "B3u (∥ a)", "relative_intensity": 53, "raman_active": false, "kinetic_energy": "O 78%, Si 22%", "motion": "stretches Si–O"}, {"frequency_cm-1": 1186, "symmetry": "B1u (∥ c)", "relative_intensity": 3, "raman_active": false, "kinetic_energy": "O 87%", "motion": "stretches Si–O"}, {"frequency_cm-1": 1187, "symmetry": "B3g", "relative_intensity": null, "raman_active": true, "kinetic_energy": "O 93%", "motion": "stretches Si–O"}, {"frequency_cm-1": 1188, "symmetry": "B2u (∥ b)", "relative_intensity": 2, "raman_active": false, "kinetic_energy": "O 81%, Si 19%", "motion": "stretches Si–O"}, {"frequency_cm-1": 1201, "symmetry": "Ag", "relative_intensity": null, "raman_active": true, "kinetic_energy": "O 87%", "motion": "stretches Si–O"}, {"frequency_cm-1": 1211, "symmetry": "B1u (∥ c)", "relative_intensity": 4, "raman_active": false, "kinetic_energy": "O 87%", "motion": "stretches Si–O"}, {"frequency_cm-1": 1215, "symmetry": "B2u (∥ b)", "relative_intensity": 4, "raman_active": false, "kinetic_energy": "O 84%, Si 16%", "motion": "stretches Si–O"}, {"frequency_cm-1": 1221, "symmetry": "Ag", "relative_intensity": null, "raman_active": true, "kinetic_energy": "O 77%, Si 23%", "motion": "stretches Si–O"}, {"frequency_cm-1": 1240, "symmetry": "B3g", "relative_intensity": null, "raman_active": true, "kinetic_energy": "O 81%, Si 19%", "motion": "stretches Si–O"}, {"frequency_cm-1": 1247, "symmetry": "B1u (∥ c)", "relative_intensity": 2, "raman_active": false, "kinetic_energy": "O 83%, Si 17%", "motion": "stretches Si–O"}, {"frequency_cm-1": 1260, "symmetry": "B2u (∥ b)", "relative_intensity": 13, "raman_active": false, "kinetic_energy": "O 78%, Si 22%", "motion": "stretches Si–O"}, {"frequency_cm-1": 1263, "symmetry": "B3g", "relative_intensity": null, "raman_active": true, "kinetic_energy": "O 76%, Si 24%", "motion": "stretches Si–O"}, {"frequency_cm-1": 1264, "symmetry": "Ag", "relative_intensity": null, "raman_active": true, "kinetic_energy": "O 81%, Si 19%", "motion": "stretches Si–O"}, {"frequency_cm-1": 1269, "symmetry": "B1u (∥ c)", "relative_intensity": 2, "raman_active": false, "kinetic_energy": "O 81%, Si 19%", "motion": "stretches Si–O"}, {"frequency_cm-1": 1273, "symmetry": "Ag", "relative_intensity": null, "raman_active": true, "kinetic_energy": "O 83%, Si 17%", "motion": "stretches Si–O"}, {"frequency_cm-1": 1278, "symmetry": "B1u (∥ c)", "relative_intensity": 7, "raman_active": false, "kinetic_energy": "O 77%, Si 23%", "motion": "stretches Si–O"}]}}, "ground_state": {"method": "r²SCAN", "program": "dft", "energy_above_hull_meV_per_atom": 25, "magnetic_order": "none"}, "notes_on_the_results": {"notes": ["The second strongest line, at 1090 cm⁻¹, is 93% as strong as the strongest, so a small error could make them change places. No line or strength counts as a value, since the structure is unstable.", "The Born charges, as means over directions and each element's atoms, are 3.28 for Si and −1.64 for O. A line's dipole needn't follow from the mean Born charges, since their principal values run from 2.48 to 3.95 for Si and from −3.16 to −0.85 for O.", "An imaginary frequency means that in r²SCAN the crystal would distort along that vibration. Moving the atoms along the vibration at 101i cm⁻¹ would lower the space group to Ima2.", "The remaining notes are on the crystal's structure and ground state.", "The crystal lies 25 meV per atom above another structure of this formula, a measured one (COD 9005017) in space group P3_221."]}, "run_times": {"this_property": ["r²SCAN DFPT Γ-point phonons, permittivity and Born charges with their ground state (48 atoms, 15 k-points, further k-points of its own for the field's response): 4.0 min on 16 vCPUs (Intel Xeon)."]}}